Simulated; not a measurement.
{"series": "Exchange of hydroxide, oxide or water for H₃PO₄, to give Ta(V) with n × phosphate, at a net charge of −1", "what_changes": "the number of ligands, n", "about": "These values are gathered from the members' own records, and the series may have further members that aren't given here. A pair of members is compared in the methods that have both. The methods disagree on it if two put it in opposite orders, each by more than any stated margin, and it's otherwise too close to tell if one is within that margin. Signs are counted likewise. A percentage is null where the mean size is within the margin. Agreement between methods doesn't show that they're right.", "quantities": [{"quantity": "log₁₀ K of exchange, with 12 outer waters", "methods_and_checks": ["Single points in def2-TZVPD and SMD water, with any CCSD(T) in a local approximation (DLPNO) and near its basis limit, on B3LYP-D4's structures and vibrations of the lowest forms that a learned potential proposed, at 25 °C. Any CCSD(T) has ωB97M-V's outer waters. All methods share their arrangements, which scatter by about 6 kJ/mol a solute, so small differences between members may be chance. We found too few measured constants of this sort to check it. As a rough guide, this is the check of our binding constants. Against 553 binding constants that were measured, or follow from measured constants, ωB97M-V's values with 12 outer waters were 2.5 powers of ten off on average (50% of their mean size), with a mean error of +1.8.", "The local approximation can err more for a metal's oxo ions than for other species. On seven such reactions it was within 0.04 eV of canonical CCSD(T) for four, and off by 1.0, 2.2 and 2.3 powers of ten for the rest, the last being for HMnO₄'s pKa with no outer waters, which it puts at −2.0 against the canonical −4.3 (about 50% off)."], "members": [{"member": "n = 1", "note": "[TaO(OH)₄(H₂O)]⁻ + H₃PO₄ ⇌ [Ta(HPO₄)(OH)₄(H₂O)]⁻ + H₂O.", "ωB97M-V": 6.2, "PBE0-D3(BJ)": 6.1, "r²SCAN-D4": 4.7}, {"member": "n = 2", "note": "[Ta(HPO₄)(OH)₄(H₂O)]⁻ + H₃PO₄ ⇌ [Ta(HPO₄)(H₂PO₄)(OH)₃]⁻ + 2 H₂O.", "ωB97M-V": 4.7, "PBE0-D3(BJ)": 4.6, "r²SCAN-D4": 3.7, "CCSD(T)": 5.7}]}, {"quantity": "log₁₀ K of exchange, with no outer waters", "methods_and_checks": ["Single points in def2-TZVPD and SMD water, with any CCSD(T) in a local approximation (DLPNO) and near its basis limit, on B3LYP-D4's structures and vibrations of the lowest forms that a learned potential proposed, at 25 °C. Each species' form was chosen by ωB97M-V, allowing for outer waters, and so needn't be its lowest without them, or in another method. We found too few measured constants of this sort to check it. As a rough guide, this is the check of our binding constants. Against 553 binding constants that were measured, or follow from measured constants, ωB97M-V's values with no outer waters were 9.3 powers of ten off on average (185% of their mean size), with a mean error of +9.3.", "The local approximation can err more for a metal's oxo ions than for other species. On seven such reactions it was within 0.04 eV of canonical CCSD(T) for four, and off by 1.0, 2.2 and 2.3 powers of ten for the rest, the last being for HMnO₄'s pKa with no outer waters, which it puts at −2.0 against the canonical −4.3 (about 50% off)."], "members": [{"member": "n = 1", "note": "[TaO(OH)₄(H₂O)]⁻ + H₃PO₄ ⇌ [Ta(HPO₄)(OH)₄(H₂O)]⁻ + H₂O.", "ωB97M-V": 12.7, "PBE0-D3(BJ)": 13.6, "r²SCAN-D4": 13.7, "LC-ωPBE-D3(BJ)": 13.9}, {"member": "n = 2", "note": "[Ta(HPO₄)(OH)₄(H₂O)]⁻ + H₃PO₄ ⇌ [Ta(HPO₄)(H₂PO₄)(OH)₃]⁻ + 2 H₂O.", "ωB97M-V": 8.6, "PBE0-D3(BJ)": 8.6, "r²SCAN-D4": 7.5, "LC-ωPBE-D3(BJ)": 9.5, "CCSD(T)": 9.6}]}, {"quantity": "the product's shortest bond from the centre to that ligand, in Å", "methods_and_checks": ["B3LYP-D4 in C-PCM water, with no outer waters. Each species' form was chosen by ωB97M-V, allowing for outer waters, and so needn't be its lowest without them, or in another method."], "members": [{"member": "n = 1", "note": "In [Ta(HPO₄)(OH)₄(H₂O)]⁻.", "B3LYP-D4": 2.006}, {"member": "n = 2", "note": "In [Ta(HPO₄)(H₂PO₄)(OH)₃]⁻.", "B3LYP-D4": 2.096}]}]}